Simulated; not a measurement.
{"series": "Core levels of the products of the adsorption of trimethylsilyl compounds, Me3SiX, on bare W(110)", "what_changes": "the group X", "about": "These values are gathered from the members' own records, and the series may have further members that aren't given here. A pair of members is compared in the methods that have both. The methods disagree on it if two put it in opposite orders, each by more than any stated margin, and it's otherwise too close to tell if one is within that margin. Signs are counted likewise. A percentage is null where the mean size is within the margin. Agreement between methods doesn't show that they're right.", "quantities": [{"quantity": "Si 2p3/2 binding energy from the Fermi level, in eV", "methods_and_checks": ["Plane-wave PAW DFT in VASP 6.6.1, as the difference of total energies with and without a core hole, corrected on a surface for the hole's periodic images. Each functional takes the same structure, which r²SCAN+rVV10 in our DFT code relaxed, mostly from a learned potential's proposal. Each element's binding energies are tied to one measured line, so the functionals' agreement on their size shows little, and it's their changes between members that test them. The runs have a frozen core, and on our test molecules r²SCAN's 2p shifts of Al, Si, P and S were on average 6 to 7% larger than all-electron PySCF's, by up to 0.6 eV, and some metals' were off by as large a share or more. A small shift whose initial- and final-state parts nearly cancel can be off by a larger one. A member with unlike atoms of an element gives the sort that its note names. Unless the quantity names an element, that atom can be of another element from one member to the next, as the one that binds comes first. Outside metals each face has its own zero, its vacuum level, so a change of binding energy between faces includes that of their potentials, and spectra wouldn't show it as it stands. Members can differ in their site and coverage, and their own records have the known errors."], "members": [{"member": "SiHMe3", "note": "2p3/2 of Si in C3H9Si, bonded to 3 C, and to 3 W of the surface; its sort is unchecked against measurements", "r²SCAN": 99.85, "RPBE": 99.9, "PBEsol": 99.94}, {"member": "SiMe3Cl", "note": "2p3/2 of Si in C3H9Si, bonded to 3 C, and to 3 W of the surface; its sort is unchecked against measurements", "r²SCAN": 99.86, "RPBE": 99.91, "PBEsol": 99.95}, {"member": "SiMe3(NHSiMe3)", "note": "2p3/2 of Si in C5H16NSi2, bonded to N and 2 C, and to 2 W of the surface; its sort is unchecked against measurements", "r²SCAN": 100.26, "RPBE": 100.28, "PBEsol": 100.31}], "agreement": {"margin": 0.1, "all methods": {"on_each_member's_sign": {"agree": 3, "disagree": 0}, "on_each_pair's_order": {"agree": 2, "disagree": 0, "too_close_to_tell": 1}}, "RPBE against r²SCAN": {"on_each_member's_sign": {"agree": 3, "disagree": 0}, "on_each_pair's_order": {"agree": 2, "disagree": 0, "too_close_to_tell": 1}, "mean_difference": 0.04, "mean_absolute_difference_as_percent_of_the_mean_size": 0.0, "mean_absolute_difference_in_changes_between_members_as_percent_of_their_mean_size": 7.3}, "PBEsol against r²SCAN": {"on_each_member's_sign": {"agree": 3, "disagree": 0}, "on_each_pair's_order": {"agree": 2, "disagree": 0, "too_close_to_tell": 1}, "mean_difference": 0.0767, "mean_absolute_difference_as_percent_of_the_mean_size": 0.1, "mean_absolute_difference_in_changes_between_members_as_percent_of_their_mean_size": 9.8}}}, {"quantity": "shift of the named atom's line from the free molecule's, in eV", "methods_and_checks": ["Plane-wave PAW DFT in VASP 6.6.1, as the difference of total energies with and without a core hole, corrected on a surface for the hole's periodic images. Each functional takes the same structure, which r²SCAN+rVV10 in our DFT code relaxed, mostly from a learned potential's proposal. Each element's binding energies are tied to one measured line, so the functionals' agreement on their size shows little, and it's their changes between members that test them. The runs have a frozen core, and on our test molecules r²SCAN's 2p shifts of Al, Si, P and S were on average 6 to 7% larger than all-electron PySCF's, by up to 0.6 eV, and some metals' were off by as large a share or more. A small shift whose initial- and final-state parts nearly cancel can be off by a larger one. A member with unlike atoms of an element gives the sort that its note names. Unless the quantity names an element, that atom can be of another element from one member to the next, as the one that binds comes first. Outside metals each face has its own zero, its vacuum level, so a change of binding energy between faces includes that of their potentials, and spectra wouldn't show it as it stands. Members can differ in their site and coverage, and their own records have the known errors."], "members": [{"member": "SiHMe3", "note": "2p3/2 of Si in C3H9Si, bonded to 3 C, and to 3 W of the surface; counted from free SiHMe3's Si bonded to H and 3 C; its sort is unchecked against measurements", "r²SCAN": -1.2, "RPBE": -1.34, "PBEsol": -1.14}, {"member": "SiMe3Cl", "note": "2p3/2 of Si in C3H9Si, bonded to 3 C, and to 3 W of the surface; counted from free SiMe3Cl's Si bonded to 3 C and Cl; its sort is unchecked against measurements", "r²SCAN": -2.14, "RPBE": -2.21, "PBEsol": -2.03}, {"member": "SiMe3(NHSiMe3)", "note": "2p3/2 of Si in C5H16NSi2, bonded to N and 2 C, and to 2 W of the surface; counted from free SiMe3(NHSiMe3)'s Si bonded to N and 3 C; its sort is unchecked against measurements", "r²SCAN": -0.72, "RPBE": -0.85, "PBEsol": -0.66}], "agreement": {"margin": 0.1, "all methods": {"on_each_member's_sign": {"agree": 3, "disagree": 0}, "on_each_pair's_order": {"agree": 3, "disagree": 0}}, "RPBE against r²SCAN": {"on_each_member's_sign": {"agree": 3, "disagree": 0}, "on_each_pair's_order": {"agree": 3, "disagree": 0}, "mean_difference": -0.113, "mean_absolute_difference_as_percent_of_the_mean_size": 8.4, "mean_absolute_difference_in_changes_between_members_as_percent_of_their_mean_size": 4.9}, "PBEsol against r²SCAN": {"on_each_member's_sign": {"agree": 3, "disagree": 0}, "on_each_pair's_order": {"agree": 3, "disagree": 0}, "mean_difference": 0.0767, "mean_absolute_difference_as_percent_of_the_mean_size": 5.7, "mean_absolute_difference_in_changes_between_members_as_percent_of_their_mean_size": 3.5}}}, {"quantity": "C 1s binding energy from the Fermi level, in eV", "methods_and_checks": ["Plane-wave PAW DFT in VASP 6.6.1, as the difference of total energies with and without a core hole, corrected on a surface for the hole's periodic images. Each functional takes the same structure, which r²SCAN+rVV10 in our DFT code relaxed, mostly from a learned potential's proposal. Each element's binding energies are tied to one measured line, so the functionals' agreement on their size shows little, and it's their changes between members that test them. The runs have a frozen core, and on our test molecules r²SCAN's 2p shifts of Al, Si, P and S were on average 6 to 7% larger than all-electron PySCF's, by up to 0.6 eV, and some metals' were off by as large a share or more. A small shift whose initial- and final-state parts nearly cancel can be off by a larger one. A member with unlike atoms of an element gives the sort that its note names. Unless the quantity names an element, that atom can be of another element from one member to the next, as the one that binds comes first. Outside metals each face has its own zero, its vacuum level, so a change of binding energy between faces includes that of their potentials, and spectra wouldn't show it as it stands. Members can differ in their site and coverage, and their own records have the known errors."], "members": [{"member": "SiHMe3", "note": "1s of C in C3H9Si, bonded to 3 H and Si, and to W of the surface; its sort is unchecked against measurements", "r²SCAN": 283.86, "RPBE": 283.92, "PBEsol": 283.94}, {"member": "SiMe3Cl", "note": "1s of C in C3H9Si, bonded to 3 H and Si, and to W of the surface; its sort is unchecked against measurements", "r²SCAN": 283.87, "RPBE": 283.93, "PBEsol": 283.96}, {"member": "SiMe3(NHSiMe3)", "note": "1s of C in CH3, bonded to 3 H, and to 3 W of the surface; its sort is unchecked against measurements", "r²SCAN": 284.41, "RPBE": 284.47, "PBEsol": 284.53}], "agreement": {"margin": 0.1, "all methods": {"on_each_member's_sign": {"agree": 3, "disagree": 0}, "on_each_pair's_order": {"agree": 2, "disagree": 0, "too_close_to_tell": 1}}, "RPBE against r²SCAN": {"on_each_member's_sign": {"agree": 3, "disagree": 0}, "on_each_pair's_order": {"agree": 2, "disagree": 0, "too_close_to_tell": 1}, "mean_difference": 0.06, "mean_absolute_difference_as_percent_of_the_mean_size": 0.0, "mean_absolute_difference_in_changes_between_members_as_percent_of_their_mean_size": 0.0}, "PBEsol against r²SCAN": {"on_each_member's_sign": {"agree": 3, "disagree": 0}, "on_each_pair's_order": {"agree": 2, "disagree": 0, "too_close_to_tell": 1}, "mean_difference": 0.0967, "mean_absolute_difference_as_percent_of_the_mean_size": 0.0, "mean_absolute_difference_in_changes_between_members_as_percent_of_their_mean_size": 7.3}}}, {"quantity": "shift from the substrate's own line, of a surface atom that the species has changed, in eV", "methods_and_checks": ["Plane-wave PAW DFT in VASP 6.6.1, as the difference of total energies with and without a core hole, corrected on a surface for the hole's periodic images. Each functional takes the same structure, which r²SCAN+rVV10 in our DFT code relaxed, mostly from a learned potential's proposal. Each element's binding energies are tied to one measured line, so the functionals' agreement on their size shows little, and it's their changes between members that test them. The runs have a frozen core, and on our test molecules r²SCAN's 2p shifts of Al, Si, P and S were on average 6 to 7% larger than all-electron PySCF's, by up to 0.6 eV, and some metals' were off by as large a share or more. A small shift whose initial- and final-state parts nearly cancel can be off by a larger one. A member with unlike atoms of an element gives the sort that its note names. Unless the quantity names an element, that atom can be of another element from one member to the next, as the one that binds comes first. Outside metals each face has its own zero, its vacuum level, so a change of binding energy between faces includes that of their potentials, and spectra wouldn't show it as it stands. Members can differ in their site and coverage, and their own records have the known errors."], "members": [{"member": "SiHMe3", "note": "4f7/2 of surface W bonded to H and 10 W, and to C and Si of the species; its sort is unchecked against measurements", "r²SCAN": -0.06, "RPBE": -0.05, "PBEsol": -0.05}, {"member": "SiMe3Cl", "note": "4f7/2 of surface W bonded to 10 W, and to Cl of the species; its sort is unchecked against measurements", "r²SCAN": -0.16, "RPBE": -0.16, "PBEsol": -0.15}, {"member": "SiMe3(NHSiMe3)", "note": "4f7/2 of surface W bonded to 10 W, and to C of the species; its sort is unchecked against measurements", "r²SCAN": -0.23, "RPBE": -0.22, "PBEsol": -0.21}], "agreement": {"margin": 0.1, "all methods": {"on_each_member's_sign": {"agree": 2, "disagree": 0, "too_close_to_tell": 1}, "on_each_pair's_order": {"agree": 1, "disagree": 0, "too_close_to_tell": 2}}, "RPBE against r²SCAN": {"on_each_member's_sign": {"agree": 2, "disagree": 0, "too_close_to_tell": 1}, "on_each_pair's_order": {"agree": 1, "disagree": 0, "too_close_to_tell": 2}, "mean_difference": 0.00667, "mean_absolute_difference_as_percent_of_the_mean_size": 4.4, "mean_absolute_difference_in_changes_between_members_as_percent_of_their_mean_size": 5.9}, "PBEsol against r²SCAN": {"on_each_member's_sign": {"agree": 2, "disagree": 0, "too_close_to_tell": 1}, "on_each_pair's_order": {"agree": 1, "disagree": 0, "too_close_to_tell": 2}, "mean_difference": 0.0133, "mean_absolute_difference_as_percent_of_the_mean_size": 8.9, "mean_absolute_difference_in_changes_between_members_as_percent_of_their_mean_size": 5.9}}}]}